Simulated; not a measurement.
{"formula": "MnRhO4", "space_group": "Cmmm", "property": "band gap", "method": {"name": "HSE06, without phonons or spin–orbit coupling", "program": "The DFT code, with its own PAW data", "known_error": "In our tests on 44 magnetic insulators of 3d metals, HSE06 missed the measured gap, mostly an edge of absorption, by 0.7 eV on average, and was usually too wide."}, "notes": ["An atomic sphere holds only a third to three quarters of a 4d or 5d ion's spin.", "The remaining notes are on the crystal's structure and ground state.", "A non-collinear magnetic order, of which none was calculated, may be lower.", "r²SCAN+U can choose the wrong magnetic order, or give one to a crystal that really has none."], "caution": "Some of these results are doubtful; see the notes after them.", "structure": {"cell": {"a": 6.307, "b": 6.304, "c": 2.983}, "sites": [["Mn", "2a", 0, 0, 0], ["Rh", "2c", 0.5, 0, 0.5], ["O", "4h", 0.1882, 0, 0.5], ["O", "4i", 0, 0.2998, 0]], "relaxed_in": "r²SCAN+U (U = 1.7 eV on Mn)", "starting_structure": "a calculated one, made by putting other elements into a structure from the Materials Project or the Crystallography Open Database and relaxing it with the learned potential PET-OMat"}, "values": {"band_gap_eV": 0.45, "gap_type": null, "least_direct_gap_eV": null, "sizes_of_the_largest_moments_within_atomic_spheres_μB": {"Mn": 2.77, "Rh": 0.55, "O": 0.13}}, "ground_state": {"method": "r²SCAN+U", "program": "dft", "energy_above_hull_meV_per_atom": 35, "band_gap_eV": 0.0, "magnetic_order": "ferrimagnetic"}, "notes_on_the_results": {"notes": ["By itself the majority spin has a gap of 0.45 eV, and the minority spin one of 1.67.", "The band edges were sought over the whole zone, but the least direct gap wasn't.", "HSE06's state is the lowest that the DFT code found in a search among other orbitals, spin states and valences, in the ground state's cell and magnetic order.", "It lies 8.0 meV per atom below the state that HSE06 reaches without a search, which has no gap.", "Its electrons have less symmetry than the structure, which wasn't relaxed in that state.", "A distortion would probably widen the gap.", "The search can miss a lower state, and doesn't try orders of the charges or orbitals that need a larger cell.", "The gap is from a k-mesh of 216 points, and changes by under 1% on one of 512.", "HSE06 can hold up moments and open a false gap in a compound of a 4d or 5d metal that is really a metal, as many ruthenates and molybdates are.", "The remaining notes are on the crystal's structure and ground state.", "Another structure of this formula, one from Alexandria in space group I4_1md, lies 14 meV per atom below the crystal.", "The crystal comes out as a metal with its U, which suits insulators: a U favours moments, and an order of charges or orbitals that would open a gap can be missed.", "The ground state leaves out spin–orbit coupling, which is strong on Rh, and can change or remove the moments, and with them the order and any gap."]}, "run_times": {"this_property": ["HSE06 single point (6 atoms, 216 k-points, spin-polarised): 64 s on 16 vCPUs (Intel Xeon).", "HSE06 search for a lower state of the electrons (6 atoms, 216 k-points, spin-polarised): 8.5 min on 16 vCPUs (Intel Xeon).", "HSE06 single point with a search for the band edges (6 atoms, 216 k-points, spin-polarised): 20 s on 16 vCPUs (Intel Xeon).", "HSE06 single point with a search for the band edges, on a denser k-mesh (6 atoms, 512 k-points, spin-polarised): 52 s on 16 vCPUs (Intel Xeon).", "Together these used 2.9 vCPU-hours."]}}